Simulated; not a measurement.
{"formula": "MoSeS", "space_group": "P-3m1", "property": "point defect", "of": {"defect": "F on Se's site"}, "method": {"name": "HSE06 supercell at one k-point, with the atoms held where r²SCAN+rVV10 left them after a search in PBEsol, and corrected for its size", "program": "VASP 6.6.1, with our DFT code for the band gap and the permittivities, and pydefect 0.10.1 for the correction", "known_error": "Twenty donors' levels were 0.13 eV from measured ones on average, but the eight deeper than 0.1 eV were 0.3 off and the worst 1.2."}, "notes": ["Charges from +1 to −1 were calculated, in a supercell of 54 atoms whose images lie 9.7 Å apart. There, at one mean-value k-point, away from Γ, VASP relaxed eleven defect structures with PBEsol, and then, with r²SCAN+rVV10, the best at each charge that the defect held. A relaxation stops, often at its first step in the second functional, once it is predicted to gain under 4 meV more in the first or 8 meV in the second, and that gain is counted. One that runs out of steps may have up to 50 meV left. The size correction (after Kumagai and Oba) uses a static permittivity of 6.1 to 15.8 by axis.", "Only the nearest neighbours are listed, so longer bonds may be left out."], "caution": "The crystal's structure or ground state is in some doubt; see the notes after the results.", "structure": {"cell": {"a": 3.241, "c": 12.871}, "sites": [["Mo", "2c", 0, 0, 0.2375], ["Se", "2d", "1/3", "2/3", 0.3688], ["S", "2d", "1/3", "2/3", 0.1193]], "relaxed_in": "r²SCAN+rVV10", "starting_structure": "a calculated one from the Materials Project"}, "values": {"host_band_gap_eV": 1.29, "stable_charges": [1, 0], "transition_levels": [{"charges": "+1/0", "above_valence_band_eV": 0.29, "below_conduction_band_eV": 1.0}]}, "ground_state": {"method": "r²SCAN+rVV10", "program": "our DFT code", "energy_above_hull_meV_per_atom": 16, "magnetic_order": "none"}, "notes_on_the_results": {"notes": ["VASP then ran HSE06 on three of the defect's structures and on the perfect cell, with the atoms held. Those are the states that were stable in r²SCAN or might become so, and the hybrid hasn't tested any other charge. The valence-band top is the perfect cell's highest level, moved by r²SCAN's step from its k-point to the true top, and the gap of 1.3 eV is HSE06's by our DFT code.", "As the Fermi level rises through the gap, the defect's charge goes from +1 to 0. (+1/0) lies 0.29 eV above the valence-band top and 1.00 eV below the conduction-band bottom. No negative state was found to be stable in the gap (though the crossing (0/−1) lies only 0.02 eV inside the conduction band).", "Counting from the valence-band top, the study from r²SCAN+rVV10's energies, in the same gap, has (+1/0) at 0.40 eV; (0/−1) at 1.20 eV.", "At a charge of +1, it has 3 Mo at 2.21 Å, where Se had 3 Mo at 2.52 Å, and lies 0.5 Å off the site. At a charge of 0, with one unpaired electron and 75% of the atoms' spin on one Mo, it has 3 Mo at 2.15 to 2.67 Å, where Se had 3 Mo at 2.52 Å, and lies 0.5 Å off the site.", "The remaining notes are on the crystal's structure and ground state.", "At its size, the gap in r²SCAN+rVV10 is typically 20 to 40% too narrow, by our tests, and can be under half the real one."]}, "run_times": {"this_property": ["Our DFT code, r²SCAN single point, 2 runs (6 atoms): 4 s (98 k-points) and 16 s (432 k-points) on 4 vCPUs.", "Our DFT code, r²SCAN single point with band energies, 4 runs (6 atoms, 225 k-points): from 3 s (bands at 21 k-points) to 8 s (bands at 31 k-points) on 4 vCPUs, summing to 25 s.", "Our DFT code, HSE06 single point with band energies (6 atoms, 225 k-points, bands at 3 k-points): 1.7 min on 16 vCPUs (Intel Xeon).", "Our DFT code, HSE06 single point (6 atoms, 225 k-points): 18 s on 16 vCPUs (AMD EPYC).", "Our DFT code, r²SCAN DFPT Γ-point phonons, permittivity and Born charges with their ground state (6 atoms, 225 k-points, further k-points of its own for the field's response): 49 s on 4 vCPUs (Intel Xeon 6975P-C).", "pydefect, finite-size charge corrections, 12 runs: 2 to 4 s each on 4 vCPUs, summing to 30 s.", "Its runs, timed or not, include those on the perfect crystal, and the semilocal search for the defect's structures."]}}